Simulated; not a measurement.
{"formula": "Sc3Co3Zn8", "space_group": "Immm", "property": "magnetic ordering temperature, exchange couplings and magnons", "method": {"name": "r²SCAN linear response, with a classical Monte Carlo", "program": "The DFT code and UppASD 6.0.2"}, "notes": ["The spins are turned slightly, with all the electrons free to relax, and the energy is mapped on E = −Σ J e·e over pairs of unit vectors, so a positive J favours parallel spins.", "The Curie–Weiss temperature is much rougher than an ordering temperature, and can have the wrong sign where couplings compete.", "A coupling's neighbours are the number of such pairs that an atom of its first site has, on average.", "An element's sites are numbered as they come in the structure.", "The remaining notes are on the crystal's structure and ground state.", "r²SCAN puts the magnetic metals Cr, Fe and Co too low in energy beside many of their compounds, so one that has been made can seem unstable, most of all where that element is among its competing phases.", "r²SCAN can give a metal moments that are too large, or that the real one lacks, and can choose the wrong order."], "caution": "Some of these results are doubtful; see the notes after them.", "structure": {"cell": {"a": 4.166, "b": 8.805, "c": 11.585}, "sites": [["Sc", "2a", 0, 0, 0], ["Sc", "4i", 0, 0, 0.3], ["Co", "2d", 0.5, 0, 0.5], ["Co", "4h", 0, 0.1543, 0.5], ["Zn", "8l", 0, 0.2833, 0.1282], ["Zn", "8l", 0, 0.3607, 0.351]], "relaxed_in": "r²SCAN", "starting_structure": "a calculated one from the Alexandria database"}, "values": {"curie_temperature_K": 519, "mean_field_temperature_K": 1170, "curie_weiss_temperature_K": 1160, "model_keeps_the_order": true, "magnon_bandwidth_meV": 811, "mean_spins_with_what_they_induce_μB": {"Co1": 1.74, "Co2": 1.39}, "chief_couplings": [{"pair": "Co1–Co2", "distance_Å": 2.49, "neighbours": 4, "J_meV": 103.6}, {"pair": "Co2–Co2", "distance_Å": 2.72, "neighbours": 1, "J_meV": -19.3}, {"pair": "Co2–Co2", "distance_Å": 4.17, "neighbours": 2, "J_meV": -2.9}, {"pair": "Co2–Co2", "distance_Å": 4.97, "neighbours": 2, "J_meV": 4.8}, {"pair": "Co2–Co2", "distance_Å": 6.09, "neighbours": 1, "J_meV": 10.5}, {"pair": "Co2–Co2", "distance_Å": 6.38, "neighbours": 4, "J_meV": 2.3}, {"pair": "Co1–Co1", "distance_Å": 4.17, "neighbours": 2, "J_meV": -1.5}]}, "ground_state": {"method": "r²SCAN", "program": "dft", "energy_above_hull_meV_per_atom": 44, "magnetic_order": "ferromagnetic"}, "notes_on_the_results": {"notes": ["In this calculation it is a metal. The moments on Sc1 (0.11 μB) and Sc2 (0.12 μB) count as induced, and not as spins. Induced moments are by Hirshfeld's partitioning.", "All of one atom's couplings add up to: Co1 +426, Co2 +215 meV. The model fades them out between 12 and 24 Å, and each sum is of the faded ones, though the chief couplings are given whole.", "In the model this order is stable against every small turn, so no spiral, canting or other order lies lower.", "The magnons are from linear spin-wave theory without anisotropy, and the stiffness D of ħω = Dq² is 639 meV Å², the geometric mean of three principal values that run from 560 to 720. That is an exchange stiffness A of 5.5 pJ/m. But the long waves depend too much on distant couplings for that to be given as a value. The higher magnons would be broadened by the electrons' spin flips.", "The response is on a k-mesh of 648 points, with a smearing of 0.1 eV.", "A metal's distant couplings converge slowly. In our test on 142 metals of up to 16 atoms, by the force theorem, a k-mesh 1.5 times as fine, with the couplings faded out by 36 Å, changed the mean-field temperature by a median 1%. It changed those stiffnesses and magnon speeds that we would give as values by a median 3%, and one in ten by over 14%, and it reversed the order's stability against small turns in 9 of the metals."]}, "run_times": {"this_property": ["r²SCAN single point (14 atoms, 81 k-points, spin-polarised, light settings): 21 s on 4 vCPUs (Intel Xeon).", "r²SCAN single point with exchange couplings (14 atoms, 648 k-points, spin-polarised): 9.4 min on 16 vCPUs (Intel Xeon).", "UppASD, classical Heisenberg Monte Carlo temperature scan with the model's ground state and spin waves (3 spins and 1,211 couplings per cell, supercells of some thousands of spins): 5.4 min on 2 vCPUs (AMD EPYC).", "Together these used 2.7 vCPU-hours."]}}